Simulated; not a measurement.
{"formula": "C10H6BrNO2", "space_group": "P-1", "property": "relaxed structure and formation energy", "method": {"name": "r²SCAN+rVV10", "program": "dft", "known_error": "On molecular and organic crystals with hydrogen in our tests, none with a Hubbard U, it put 14 formation energies 0.1 eV per atom below their measured enthalpies, and made volumes 5% too small, on average. Its competing phases and elements may have used any of our builds. Put on one zero, their energies agreed within 0.13 meV per atom in nine of ten, but about one magnetic run in fifty ended in another state."}, "notes": ["The hull is built from a list of measured and predicted phases of these elements, in the same method. Most of those were relaxed by a learned potential and then loosely by DFT, which in a few left the potential's cell as it was.", "The formation energy leaves out zero-point energy, which matters with so much hydrogen.", "The cohesive energy is relative to free atoms, and not to free molecules.", "An organic compound can lie far above the hull and still keep, since its bonds change only over high barriers.", "The groups are judged by their atoms' distances, and leave out bonds to metals.", "A label such as C1 counts that element's sites, in the structure's order.", "The formation energy is relative to graphite, H₂ molecules, O₂ molecules, N₂ molecules and solid Br₂.", "Our list of phases has no other structure of this formula, so none was compared."], "caution": "Some of these results are doubtful; see the notes after them.", "values": {"formation_energy_eV_per_atom": 0.104, "energy_above_hull_meV_per_atom": 548, "cohesive_energy_eV_per_atom": 5.05, "band_gap_eV": 1.81, "gap_is_direct": false, "least_direct_gap_eV": 1.9, "density_g_per_cm3": 1.84, "volume_Å3_per_atom": 11.39, "magnetic_order": "none", "covalent_groups_of_non_metals_per_formula_unit": {"C10H6BrNO2": 1}, "dimensions_of_bonding": 0, "is_polar": false, "nearest_neighbours_Å": {"C–H": 1.08, "C–C": 1.22, "O–N": 1.23, "C–Br": 1.87}, "neighbours": {"C1, C6, C7, C8 and C9": "1 H at 1.08 to 1.09 Å and 2 C at 1.34 to 1.41 Å (C–C–C 119 to 126°)", "C2 and C4": "2 C (1 at 1.22 and 1 at 1.40 to 1.41 Å) (178° apart)", "C3": "1 H at 1.08 Å, 1 C at 1.34 Å and 1 Br at 1.87 Å (C–C–Br 122°)", "C5": "3 C at 1.41 Å", "C10": "2 C at 1.39 Å and 1 N at 1.45 Å", "H1, H2, H3, H4, H5 and H6": "1 C at 1.08 to 1.09 Å", "O1 and O2": "1 N at 1.23 Å", "N": "2 O at 1.23 Å (123° apart) and 1 C at 1.45 Å", "Br": "1 C at 1.87 Å"}, "lowest_mixture_of_other_formulas": [{"formula": "C", "share_of_atoms": 0.475}, {"formula": "NH4Br", "space_group": "P-43m", "share_of_atoms": 0.3, "formation_energy_eV_per_atom": -0.6, "structure_is_from": "the Materials Project"}, {"formula": "H2O", "space_group": "R-3", "share_of_atoms": 0.15, "formation_energy_eV_per_atom": -1.067, "structure_is_from": "the Materials Project"}, {"formula": "CO2", "space_group": "Pa-3", "share_of_atoms": 0.075, "formation_energy_eV_per_atom": -1.384, "structure_is_from": "the Materials Project"}], "energy_above_that_mixture_meV_per_atom": 548}, "measured": ["Measured at 122 K: a = 7.203 Å, b = 7.444 Å, c = 9.295 Å, α = 82.76°, β = 73.70° and γ = 89.82° (Journal of Organic Chemistry, 2009; COD 4024247). The relaxed volume is 4.0% smaller. In the measured cell, the relaxed fractional coordinates put every atom but H within 0.05 Å of its measured place, and every H within 0.27 Å. A measured place of H is often rough, above all where it was found with X-rays, which hardly see H and put it too near the atom that it is bonded to.", "Measured: volume 11.86 Å³/atom (122 K, diffraction)."], "structure": {"cell": {"a": 7.04, "b": 7.359, "c": 9.215, "alpha": 82.58, "beta": 74.35, "gamma": 90.09}, "sites": [["C", "2i", 0.0257, 0.0518, 0.2687], ["C", "2i", 0.073, 0.8141, 0.6478], ["C", "2i", 0.1192, 0.0768, 0.1195], ["C", "2i", 0.1542, 0.6987, 0.5718], ["C", "2i", 0.2439, 0.5655, 0.4812], ["C", "2i", 0.262, 0.3849, 0.5472], ["C", "2i", 0.3176, 0.6128, 0.3228], ["C", "2i", 0.3528, 0.256, 0.4579], ["C", "2i", 0.4075, 0.4842, 0.2332], ["C", "2i", 0.4253, 0.3076, 0.3018], ["H", "2i", 0.0291, 0.9161, 0.3307], ["H", "2i", 0.199, 0.972, 0.0581], ["H", "2i", 0.2072, 0.3482, 0.6692], ["H", "2i", 0.3094, 0.7522, 0.2714], ["H", "2i", 0.3703, 0.1179, 0.5079], ["H", "2i", 0.4652, 0.5214, 0.1121], ["O", "2i", 0.406, 0.7747, 0.9299], ["O", "2i", 0.461, 0.9821, 0.7323], ["N", "2i", 0.4743, 0.8254, 0.7927], ["Br", "2i", 0.1241, 0.3028, -0.0012]], "relaxed_in": "r²SCAN+rVV10", "before_relaxation": {"source": "a measured one from the Crystallography Open Database", "space_group": "P-1", "cell": {"a": 7.203, "b": 7.444, "c": 9.295, "alpha": 82.76, "beta": 73.7, "gamma": 89.82}, "sites": [["C", "2i", 0.0285, 0.0557, 0.2701], ["C", "2i", 0.0705, 0.8089, 0.6472], ["C", "2i", 0.1182, 0.0794, 0.1213], ["C", "2i", 0.1522, 0.6954, 0.5723], ["C", "2i", 0.2448, 0.5622, 0.4815], ["C", "2i", 0.2622, 0.3857, 0.5469], ["C", "2i", 0.3199, 0.6094, 0.3247], ["C", "2i", 0.3538, 0.2573, 0.4582], ["C", "2i", 0.4116, 0.4818, 0.2349], ["C", "2i", 0.427, 0.3085, 0.3038], ["H", "2i", 0.034, 0.937, 0.335], ["H", "2i", 0.19, 0.988, 0.062], ["H", "2i", 0.211, 0.356, 0.655], ["H", "2i", 0.311, 0.733, 0.283], ["H", "2i", 0.376, 0.151, 0.492], ["H", "2i", 0.457, 0.513, 0.136], ["O", "2i", 0.4059, 0.7758, 0.9272], ["O", "2i", 0.4617, 0.979, 0.731], ["N", "2i", 0.4731, 0.8248, 0.7915], ["Br", "2i", 0.1203, 0.3008, 0.0014]]}}, "notes_on_the_results": {"notes": ["DFT reaches this structure both by itself and after a learned potential has taken the relaxation's first steps. No distortion of lower symmetry was looked for, except any that an order of spins or orbitals brings, so the crystal may be unstable against one.", "The strongest bonds, judged by their lengths, form separate C₁₀H₆O₂NBr groups, and the shortest contact between those is H–H at 2.06 Å. Between atoms other than H it is C–O at 3.28 Å.", "No moments survive from a start with parallel spins.", "The band gap is indirect, from the zone-boundary point k = (0.5, 0, 0) to the zone-boundary point k = (0, 0.5, 0.5). The least direct gap lies at a point near k = (0.42, 0.21, −0.15). Here k is in the reciprocal axes of the conventional cell.", "In our tests on crystals of molecules, so narrow a gap in r²SCAN+rVV10 was typically 25 to 40% narrower than HSE06's, which may itself be too narrow."]}, "run_times": {"relaxation_and_ground_state": ["The learned potential PET-MAD, first guess at the structure, which DFT may not use (40 atoms): 27 s on 4 vCPUs (Intel Xeon).", "r²SCAN+rVV10 single point, 2 runs (40 atoms, spin-polarised): 14 s (24 k-points) and 18 s (18 k-points) on 16 vCPUs (Intel Xeon).", "r²SCAN+rVV10 relaxation, 4 runs (40 atoms): from 11 s (24 k-points, 2 steps) to 35 s (18 k-points, 15 steps) on 16 vCPUs (Intel Xeon), summing to 1.7 min.", "r²SCAN+rVV10 single point with band energies, 3 runs (40 atoms, 24 k-points): from 17 s (bands at 45 k-points) to 23 s (bands at 73 k-points) on 16 vCPUs (Intel Xeon), summing to 63 s.", "Together these used 55 vCPU-minutes."]}}